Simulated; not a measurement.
{"formula": "RbH2PO4", "space_group": "Fdd2", "property": "electronic permittivity and Born charges", "method": {"name": "HSE06 perturbation theory, with the ions held, on the structure from r²SCAN", "program": "dft", "known_error": "In our tests of HSE06 on 19 crystals without moments, the electronic permittivity was typically 2% from the measured one, and at worst 35% too low, but no tested crystal was molecular or hydrogen-bonded."}, "notes": ["The indices and the reflectance, at normal incidence, hold well below the gap and above the vibrations, and the polarisability is by Clausius and Mossotti's relation. A single permittivity is a mean over directions, and the single index and the reflectance follow from the mean electronic permittivity. The principal indices are listed lowest first, and the birefringence is their spread.", "Tensors have x along a and y in the plane of a and b, and a Born tensor is that of the atom at its site's listed position, with a row for each direction of the field. An element's sites are numbered in the structure's order.", "The structure's stability wasn't tested in HSE06.", "The remaining notes are on the crystal's structure and ground state.", "The gap in r²SCAN is typically 20 to 30% too narrow, by our tests."], "values": {"electronic_permittivity": 2.2, "refractive_index": 1.48, "principal_refractive_indices": [1.465, 1.484, 1.497], "birefringence": 0.032, "reflectance_below_the_gap": 0.038, "electronic_polarisability_Å3_per_formula_unit": 7.24, "electronic_permittivity_tensor": [[2.2, 0, 0], [0, 2.24, 0], [0, 0, 2.15]], "born_charges_e": [{"site": "Rb", "mean": 1.25, "tensor": [[1.18, 0.02, 0], [0.06, 1.18, 0], [0, 0, 1.38]]}, {"site": "H", "mean": 0.87, "tensor": [[1.14, 0.86, 0.09], [0.85, 1.15, 0.09], [0.31, 0.31, 0.31]]}, {"site": "P", "mean": 3.14, "tensor": [[3.07, 0.3, 0], [-0.51, 3.17, 0], [0, 0, 3.18]]}, {"site": "O1", "mean": -1.57, "tensor": [[-1.38, -0.3, 0.03], [-0.07, -2.0, 0.42], [0.04, 0.54, -1.32]]}, {"site": "O2", "mean": -1.49, "tensor": [[-1.89, 0.24, 0.55], [0.43, -1.32, -0.01], [0.62, -0.07, -1.27]]}]}, "measured": ["Measured on RbH2PO4 (I-42d): refractive index 1.5021 (at 750 nm, in the basal plane).", "Measured on RbH2PO4 (I-42d): refractive index 1.5284 (at 347.2 nm, in the basal plane, 298 K).", "Measured on RbH2PO4 (I-42d): refractive index 1.504 (single crystal, at 632.8 nm, in the basal plane)."], "structure": {"cell": {"a": 10.739, "b": 10.878, "c": 7.285}, "sites": [["Rb", "8a", 0, 0, 0], ["H", "16b", 0.0708, 0.2095, 0.6346], ["P", "8a", 0, 0, 0.5187], ["O", "16b", 0.0289, 0.3856, 0.1287], ["O", "16b", 0.1138, 0.0288, 0.3873]], "relaxed_in": "r²SCAN", "starting_structure": "a calculated one from the Materials Project"}, "ground_state": {"method": "r²SCAN", "program": "dft", "energy_above_hull_meV_per_atom": 0, "magnetic_order": "none"}, "run_times": {"this_property": ["HSE06 single point (16 atoms, 16 k-points): 10 s on 16 vCPUs (AMD EPYC).", "HSE06 DFPT permittivity and Born charges with their ground state (16 atoms, 16 k-points, further k-points of its own for the field's response): 34 s on 16 vCPUs (AMD EPYC).", "Together these used 12 vCPU-minutes."]}}